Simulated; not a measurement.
{"formula": "Ti2MoSi", "space_group": "P4/mmm", "property": "orbital make-up of the electronic states", "method": {"name": "r²SCAN, with Löwdin's projections of the states", "program": "our DFT code", "known_error": "In our tests on 61 crystals, our DFT code and VASP agreed within 0.05 eV on a centre and 1 point on a share nine times in ten, but another choice of orbitals often changes a share by 10 to 60% of itself, and typically moves a centre by 0.1 eV, or by 0.3 for an early metal's d and 0.7 for a metal's p."}, "notes": ["Our DFT code projects the states on free atoms' orbitals, made orthogonal by Löwdin's method, and our own script averages over energy, so counts and shares are approximate.", "A shell's centre is the mean energy of the middle 80% of its filled states, over all its element's atoms, and its marks are the means around their 10% and 90% points. Its count includes its share of the bonds, so a formally empty shell has one too.", "Energies are from the Fermi level, and states are counted down to −17 eV. A shell may have gaps between its marks, so its centre is a mean and needn't be a level. Weight in a distant band can pull a mark far out, and the centre too.", "Densities of states are of both spins, and are converged to about 5%, except beside narrow peaks and in dips. Those at the Fermi level are averaged over about 0.1 eV, so beside a steep edge they take in its tail.", "The rest of the states lies in shells that aren't named, such as most elements' outer s, or in no orbital, as between the atoms. Most metals' empty p shells aren't projected on, so their neighbours' counts and shares take in part of that weight."], "structure": {"cell": {"a": 4.209, "c": 3.379}, "sites": [["Ti", "2e", 0, 0.5, 0.5], ["Mo", "1a", 0, 0, 0], ["Si", "1c", 0.5, 0.5, 0]], "relaxed_in": "r²SCAN", "starting_structure": "a calculated one from the Alexandria database"}, "values": {"filled_shells": {"Ti 3d": {"electrons_per_atom": 2.9, "centre_eV": -2.02, "lower_mark_eV": -4.6, "upper_mark_eV": -0.6}, "Mo 4d": {"electrons_per_atom": 5.5, "centre_eV": -2.15, "lower_mark_eV": -4.2, "upper_mark_eV": -0.9}, "Si 3p": {"electrons_per_atom": 3.1, "centre_eV": -3.62, "lower_mark_eV": -5.2, "upper_mark_eV": -1.5}}, "states_at_the_fermi_level_per_eV_per_atom": 0.38, "mean_states_per_eV_per_atom_in_ranges_from_the_fermi_level": {"−1.5 to 0 eV": 0.77, "−0.3 to 0 eV": 0.4, "0 to 0.3 eV": 0.57, "0 to 1.5 eV": 0.81}, "shares_at_the_fermi_level_percent": {"Ti 3d": 63, "Mo 4d": 23, "Si 3p": 2, "the rest": 12}, "states_at_the_fermi_level_per_eV_per_atom_of_its_element": {"Ti 3d": 0.48, "Mo 4d": 0.34, "Si 3p": 0.028}}, "ground_state": {"method": "r²SCAN", "program": "our DFT code", "energy_above_hull_meV_per_atom": 57, "magnetic_order": "none"}, "notes_on_the_results": {"notes": ["Within 1.5 eV of the Fermi level the density of states, per eV and atom and averaged over about 0.1 eV, is highest (1.37) at +1.45 eV. Within 1.5 eV of the Fermi level it is lowest (0.34) at −0.05 eV."]}, "run_times": {"this_property": ["Our DFT code, r²SCAN single point with density of states (4 atoms, 891 k-points, 4,864-point k-mesh for the density of states): 29 s on 4 vCPUs (Intel Xeon)."]}}